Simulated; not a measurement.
{"formula": "CeNCl", "space_group": "P4/nmm", "property": "effective masses", "method": {"name": "r²SCAN without spin–orbit coupling or phonons, as the bare bands' conductivity masses, averaged over each edge's carriers at 300 K", "program": "The DFT code and BoltzTraP2 26.3.1"}, "notes": ["A carrier's mass is the harmonic mean over directions.", "The distance to the next band is the least at one k-point, among the states within 0.1 eV of the edge.", "Values are capped at 50 mₑ. A heavier mass is only rough, and the interpolation's noise can make it far too light.", "Coordinates of k are in the reciprocal axes of the conventional cell.", "The remaining notes are on the crystal's structure and ground state.", "The gap in r²SCAN is typically 20 to 30% too narrow, by our tests."], "caution": "Some of these results are doubtful; see the notes after them.", "values": {"electron_mass_mₑ": 20, "electron_masses_by_direction_mₑ": {"in the ab plane": 15, "along c": "over 50"}, "electron_density_of_states_mass_mₑ": 28, "effective_density_of_conduction_states_at_300_K_per_cm3": 3.8e+21, "conduction_bottom_at": "Γ", "distance_to_the_next_conduction_band_eV": 0.0, "hole_mass_mₑ": 2.1, "hole_masses_by_direction_mₑ": {"in the ab plane": 1.4, "along c": 32}, "hole_density_of_states_mass_mₑ": 10, "effective_density_of_valence_states_at_300_K_per_cm3": 8.3e+20, "valence_top_at": "near k = (0.28, 0.28, 0.17)", "distance_to_the_next_valence_band_eV": 0.28}, "structure": {"origin_choice": 2, "cell": {"a": 3.947, "c": 6.995}, "sites": [["Ce", "2c", 0.25, 0.25, 0.1642], ["N", "2a", 0.75, 0.25, 0], ["Cl", "2c", 0.25, 0.25, 0.6298]], "relaxed_in": "r²SCAN", "starting_structure": "a calculated one, made by putting other elements into a structure from the Materials Project or the Crystallography Open Database and relaxing it with the learned potential PET-OMat"}, "ground_state": {"method": "r²SCAN", "program": "dft", "energy_above_hull_meV_per_atom": 0, "magnetic_order": "none"}, "notes_on_the_results": {"notes": ["Electrons, whose edge lies at Γ: 14.7 mₑ in the ab plane and 57 along c, with a harmonic mean of 19.6. Their density-of-states mass, with all bands and valleys, is 28.2 mₑ. Two bands meet at the edge, to within 5 meV.", "With spin–orbit coupling the conduction bottom is at Z, so the electrons' masses may differ from these.", "The conduction band may be cerium's 4f, which r²SCAN misplaces.", "A check of the slopes at some points suggests that the interpolation makes the electrons about 11% too heavy."], "on_the_method": {"known_error": "We have no test on bands as narrow as its electrons', whose masses depend strongly on the functional, and whose real carriers often hop as small polarons."}}, "run_times": {"this_property": ["r²SCAN single point with band energies, 7 runs (6 atoms, 96 k-points): from 5 s (bands at 17 k-points) to 17 s (bands at 320 k-points) on 4 vCPUs, summing to 62 s.", "BoltzTraP2, band interpolation and Boltzmann transport (6 atoms, 14 bands, 579 irreducible k-points): 54 s on 4 vCPUs (AMD EPYC).", "Together these used 7.7 vCPU-minutes."]}}